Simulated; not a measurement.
{"subject": "Diffusion of one Fe adatom on Si(100)-(2×1), with one H on each dimer atom", "series": ["Adatoms on Si(100)-(2×1), with one H on each dimer atom, in which the adatom changes"], "substrate": "The cell has H₂₄Si₅₆ and one adatom, in 10.87 × 10.87 Å at 90°, and is 25.8 Å high. The slab was cut from the bulk crystal, with 7 atomic layers and an H-capped back. The lowest 2 layers and their H are held. Its lattice constants are r²SCAN+rVV10's. This is the flat monohydride, whereas a wafer that was last cleaned in HF is rougher and richer in H. The clean slab was relaxed in each semilocal method, also from one random shake, which found nothing lower by over 0.02 eV.", "method": {"r²SCAN+rVV10": "Plane-wave PAW in the DFT code, with a cutoff of 510 eV (the middle of a smooth one), 2 × 2 k-points shifted off Γ, Gaussian smearing of 0.01 eV extrapolated to zero, and a dipole correction. Spin is collinear, with a free moment. Each site and saddle is converged to 0.03 eV/Å on DFT's own forces, and each saddle's DFT curvature along its path is negative or nearly zero, unless a doubt says otherwise. Forces had an SCF tolerance of 1e-6 eV an atom, which is looser than the default. Each energy had the default, and the program's search for lower electronic states.", "rev-vdW-DF2": "Converged in the same way in the same cell, with a cutoff of 510 eV. Its points began at r²SCAN+rVV10's, and it had no search of its own for other sites or paths.", "PBEsol": "Converged in the same way in the same cell, with a cutoff of 510 eV. Its points began at r²SCAN+rVV10's, and it had no search of its own for other sites or paths.", "HSE06+D3(BJ)": "Single points on r²SCAN+rVV10's structures, at 510 eV, with the search for lower electronic states. D3 has its published weights, under which its coefficients can jump along a path, so the barriers are HSE06's without it. Only each route's highest saddle was repeated.", "search": "The learned potential PET-OMat-S v1.0.0, corrected to this case's 99 r²SCAN+rVV10 points, proposed the structures. From 15 unlike places it found 5 sites and traced 8 paths between sites. Exchange with the surface's atoms isn't covered. Every energy here is DFT's, but which sites a saddle joins, and the stability of each point in other directions, rest on that corrected potential. Two uncorrected potentials also relaxed starts on and between the surface's caps. DFT tried 1 proposal of theirs, which gave no site under the lowest until then. One more round let routes stop at minima beneath the surface that lie above the lowest site, and gave no clearly lower route on the corrected potential.", "left_out": "The energies have no zero-point or thermal part, and no spin–orbit coupling. The cell is neutral, and the surface has no defects but those named."}, "known_errors": ["Against 87 measured barriers on flat faces, mostly of metals, r²SCAN+rVV10's median error is 26% (0.08 eV), more often too high than too low, which misses our mark of 20%. Between cases that share an adatom or a substrate and differ by over 0.1 eV, it has the right order in 169 of 186 pairs, with a mean error of 47% of the mean difference. The measurements have errors too, and those of different laboratories sometimes differ severalfold. Only 9 of them aren't on metals (Ge(001), Si(001), TiO2(110), graphene), and there the median error is 31% (0.09 eV), or 26% in PBEsol.", "Against 26 measured adsorption energies of metal atoms, nearly all on metals, r²SCAN+rVV10's median error is 26% (0.53 eV; always guessing the measured median gives 15%), and it binds too strongly in 21. That misses our mark of 10%.", "A harder search from other starts, begun on another potential, was made for 19 random cases of this sort (4 slower ones, on the less symmetric faces above all, had not ended, and may do worse). It changed 1 of 18 barriers by over 0.03 eV (+0.12 eV), and 3 more had a value in only one of the searches. Rearranged structures are only met by chance, and it met one over 0.1 eV below the usual search's lowest in 4 of those cases. In one its lowest site was 0.1 eV (3%) lower.", "Thicker or wider slabs of this sort weren't tried with an adatom."], "meanings": "An adsorption energy is from the clean slab and the free atom, and is negative where the atom binds. A barrier for hopping is the highest saddle on the lowest route that was found from the adatom's lowest site to a copy of it, less that site's energy. A structure counts as rearranged, and not as a site, if an atom of the slab has left its place, or if the adatom lies over 2 Å below where it would touch the slab from above (by covalent radii). Hydrogen isn't counted in that height, and at a site the hydrogens may have turned, and one may have left its atom, by up to 4.2 Å.", "doubts": ["Some of these results are doubtful; see the notes after them."], "energies_eV": {"barrier for hopping, in any other direction": {"r²SCAN+rVV10": 1.445, "rev-vdW-DF2": 1.446, "PBEsol": 1.57, "HSE06": 1.153}, "adsorption energy": {"r²SCAN+rVV10": -2.852, "rev-vdW-DF2": -3.13, "PBEsol": -4.102, "HSE06+D3(BJ)": -1.476}, "adsorption energy in a structure with a surface bond to H opened": {"r²SCAN+rVV10": -1.27, "rev-vdW-DF2": -1.145}, "adsorption energy in the rearranged structure": {"r²SCAN+rVV10": -3.214}}, "not_found": ["r²SCAN+rVV10 has no barrier for hopping in the easiest direction, as it didn't converge on a saddle at the top of the path."], "agreement_between_methods": ["The adsorption energy spans 2.626 eV among these 4 methods, or 91% of their mean size.", "The adsorption energy in a structure with a surface bond to H opened spans 0.125 eV among these 2 methods, or 10% of their mean size.", "They agree on the sign of each energy that more than one of them gives."], "routes_in_r²SCAN+rVV10": {"barrier for hopping, in any other direction": "The route runs across the dimer rows. On the corrected potential the route has 3 moves, of 2.3, 3.9 and 2.3 Å, and advances by (5.4, -5.4) Å."}, "sites_and_saddles_in_r²SCAN+rVV10": {"lowest site": {"nearest_neighbours_A": "2 Si at 2.15, 4 Si at 2.37, 1 Si at 2.42", "height_over_the_clean_slab's_outermost_atom_A": -1.69, "most_displaced_atom_of_the_slab": "H, by 0.20 Å", "adatom's_Bader_charge_e": -0.34, "adatom's_Hirshfeld_moment_muB": 1.49, "cell's_moment_muB": 2.0, "highest_filled_and_lowest_empty_level_at_the_sampled_k_points_from_the_vacuum_eV": {"r²SCAN+rVV10": [-4.76, -3.84], "HSE06+D3(BJ)": [-5.0, -3.43]}, "atoms_around_the_adatom_A": "Fe 0.00 0.00 0.00; Si -1.36 1.36 -0.96; Si 1.37 -1.36 -0.96; Si 0.54 2.27 0.41; Si -0.54 -2.27 0.41; Si 2.27 0.54 0.41; Si -2.27 -0.54 0.41; Si 0.00 0.00 -2.42; H 0.14 2.78 1.76; H -0.13 -2.78 1.76; H 2.78 0.13 1.75; H -2.78 -0.13 1.75; Si -1.35 -1.35 -3.73; Si 1.35 1.35 -3.73"}, "saddle of the hop in another direction": {"energy_over_the_lowest_site_eV": 1.445, "nearest_neighbours_A": "1 H at 1.75, 1 H at 1.88, 1 Si at 2.21, 1 Si at 2.25", "height_over_the_clean_slab's_outermost_atom_A": -1.32, "most_displaced_atom_of_the_slab": "H, by 0.95 Å, with its neighbours 1 Si at 1.59, 1 Fe at 1.88 Å", "adatom's_Hirshfeld_moment_muB": 2.04, "cell's_moment_muB": 2.0, "highest_filled_and_lowest_empty_level_at_the_sampled_k_points_from_the_vacuum_eV": {"r²SCAN+rVV10": [-4.13, -3.59], "HSE06+D3(BJ)": [-3.61, -3.35]}, "adatom's_rough_share_of_the_motion_along_the_path": 0.82, "atoms_around_the_adatom_A": "Fe 0.00 0.00 0.00; H 0.43 1.32 1.06; H -1.56 -0.52 0.91; Si -1.17 0.66 -1.75; Si -0.03 2.24 -0.24; Si -2.63 -0.30 -0.23; Si 0.43 -0.78 -2.59; Si 1.80 -2.15 -1.14; H 3.38 -0.87 1.40; Si 3.69 -1.27 -0.01; Si 1.76 3.34 -1.27; H 0.53 -3.72 1.40; Si 0.93 -4.04 -0.01"}, "other site 1": {"energy_over_the_lowest_site_eV": 1.11, "nearest_neighbours_A": "2 Si at 2.38", "height_over_the_clean_slab's_outermost_atom_A": 0.03, "most_displaced_atom_of_the_slab": "H, by 1.72 Å, with its neighbours 1 Si at 1.50 Å", "adatom's_Bader_charge_e": 0.36, "adatom's_Hirshfeld_moment_muB": 3.64, "cell's_moment_muB": 4.0, "highest_filled_and_lowest_empty_level_at_the_sampled_k_points_from_the_vacuum_eV": {"r²SCAN+rVV10": [-4.82, -3.74]}, "atoms_around_the_adatom_A": "Fe 0.00 0.00 0.00; Si -1.42 1.42 -1.28; Si 1.42 -1.42 -1.28; H 2.37 -2.37 -0.62; H -2.37 2.37 -0.62; Si -2.68 -0.03 -2.64; Si -0.03 -2.68 -2.64; Si 2.68 0.03 -2.64; Si 0.03 2.68 -2.64"}, "rearranged structure": {"energy_over_the_lowest_site_eV": -0.361, "place": "beneath the surface", "nearest_neighbours_A": "1 Si at 2.34, 2 Si at 2.40, 1 Si at 2.42, 2 Si at 2.70, 4 Si at 2.73", "height_over_the_clean_slab's_outermost_atom_A": -4.0, "most_displaced_atom_of_the_slab": "H, by 0.12 Å", "adatom's_Bader_charge_e": 0.21, "adatom's_Hirshfeld_moment_muB": 1.89, "cell's_moment_muB": 2.0, "highest_filled_and_lowest_empty_level_at_the_sampled_k_points_from_the_vacuum_eV": {"r²SCAN+rVV10": [-4.46, -3.6]}, "atoms_around_the_adatom_A": "Fe 0.00 0.00 0.00; Si -1.39 1.39 -1.27; Si -1.30 -1.45 1.40; Si 1.46 1.30 1.40; Si 1.37 -1.37 -1.45; Si -0.03 0.03 -2.70; Si 0.52 -0.52 2.60; Si 0.00 2.72 0.15; Si -2.72 0.00 0.15; Si 2.73 -0.01 -0.12; Si 0.01 -2.73 -0.12; H 0.05 -0.05 3.94; Si 2.21 -2.21 2.62"}, "structure with a surface bond to H opened": {"found": "Apart from the search, by a relaxation that began with the atom inside such a bond. Here one Si–H bond has gone from 1.49 to 3.80 Å, with that H 1.60 Å from the adatom. Any other method relaxed this structure.", "nearest_neighbours_A": "1 H at 1.60, 1 Si at 2.41", "height_over_the_clean_slab's_outermost_atom_A": 0.8, "most_displaced_atom_of_the_slab": "H, by 2.43 Å, with its neighbours 1 Fe at 1.60 Å", "adatom's_Hirshfeld_moment_muB": 3.75, "atoms_around_the_adatom_A": "Fe 0.00 0.00 0.00; H 0.60 0.36 1.44; Si 0.62 -0.89 -2.15; H -2.70 2.42 -0.80; H 2.96 2.17 -0.81; Si 1.57 0.86 -3.42; Si -1.14 -1.84 -3.42; Si 2.33 -2.60 -2.18; H 2.73 -2.99 -0.80; H -2.45 -3.24 -0.80"}}, "clean_surface": {"band_edges_on_a_Γ_centred_2x2_mesh_from_the_vacuum_eV": {"r²SCAN+rVV10": [-5.19, -3.77], "HSE06+D3(BJ)": [-5.43, -3.59]}, "the_same_at_the_k_points_of_the_adatom's_runs,_which_can_miss_the_edges": {"r²SCAN+rVV10": [-5.24, -3.56], "HSE06+D3(BJ)": [-5.49, -3.37]}}, "free_atom": {"moment_muB": {"r²SCAN+rVV10": 4.0, "rev-vdW-DF2": 4.0, "PBEsol": 4.0, "HSE06+D3(BJ)": 4.0}}, "notes_on_the_results": {"doubts": ["The search's lowest site opens no bond of the surface's caps. A separate start, with the atom inside one of the surface's bonds to H, ended with one Si–H bond open, 1.58 eV higher in r²SCAN+rVV10. That is only a local minimum, and other such structures, which can be far lower, weren't sought.", "The search met a structure in which the atom has gone beneath the surface, or displaced or reacted with its atoms, and which is 0.36 eV lower in r²SCAN+rVV10. So any barriers are those of a metastable adatom, and the barrier to that structure, which wasn't calculated, may be lower.", "In r²SCAN+rVV10 a path between sites that is lower than the hop leads down into a rearranged structure, on the corrected potential. It wasn't counted as a hop, so the atom may well sink or react before it hops, and no rates are given.", "At the lowest site the atom lies within the top layers, with six or more of their atoms around it, so it is no ordinary adatom.", "In HSE06+D3(BJ) the spin differs between a site and its saddle. The barrier assumes that it changes freely, and a crossing of the two states elsewhere on the path could lie higher."]}, "run_times": ["r²SCAN+rVV10 relaxation of a clean slab (80 atoms): 49 s on 16 vCPUs (AMD EPYC).", "search for sites and paths on the learned potential PET-OMat-S v1.0.0 (81 atoms): 328 s on 8 vCPUs (AMD EPYC).", "r²SCAN+rVV10 single points that steer the search in the DFT code, 18 runs (81 atoms): 105 to 374 s each on 16 vCPUs (AMD EPYC, AMD EPYC 9755, Intel Xeon 6975P-C, Intel Xeon Platinum 8124M, Intel Xeon Platinum 8488C).", "search for sites and paths on the learned potential PET-OMat-S v1.0.0, corrected to the DFT points so far, 6 runs (81 atoms): 518 to 1,290 s each on 8 vCPUs (AMD EPYC).", "r²SCAN+rVV10 points that settle a minimum, and its search for lower states, in the DFT code, 3 runs (81 atoms): 239 to 551 s each on 16 vCPUs (AMD EPYC, Intel Xeon).", "r²SCAN+rVV10 points that settle a saddle, and its search for lower states, in the DFT code, 6 runs (81 atoms): 360 to 5,500 s each on 16 vCPUs (AMD EPYC, Intel Xeon).", "search for sites between the caps, on the learned potential PET-OMat-S v1.0.0 (81 atoms): 47 s on 16 vCPUs (AMD EPYC).", "search for sites between the caps, on the learned potential PET-MAD-S v1.6.0 (81 atoms): 66 s on 16 vCPUs (Intel Xeon).", "r²SCAN+rVV10 single point of a clean slab, with the search for lower states, in the DFT code (80 atoms): 44 s on 16 vCPUs (AMD EPYC).", "r²SCAN+rVV10 states of a free atom in the DFT code (1 atoms): 74 s on 8 vCPUs (AMD EPYC).", "r²SCAN+rVV10 single point of a clean slab, for its band edges, in the DFT code (80 atoms): 6 s on one H200.", "r²SCAN+rVV10 points that settle a minimum, and its search for lower states, in the DFT code (81 atoms): 61 s on one H100.", "rev-vdW-DF2 relaxation of a clean slab, 2 runs (80 atoms): 25 to 51 s each on 16 vCPUs (AMD EPYC).", "rev-vdW-DF2 points that settle a minimum, and its search for lower states, in the DFT code (81 atoms): 42 s on one H100.", "PBEsol relaxation of a clean slab, 2 runs (80 atoms): 16 to 35 s each on 16 vCPUs (AMD EPYC).", "PBEsol points that settle a minimum, and its search for lower states, in the DFT code (81 atoms): 66 s on one H100.", "r²SCAN+rVV10 single points for the adatom's vibrations in the DFT code, 2 runs (81 atoms): 161 to 230 s each on 16 vCPUs (AMD EPYC, Intel Xeon).", "rev-vdW-DF2 single point of a clean slab, with the search for lower states, in the DFT code (80 atoms): 38 s on 16 vCPUs (AMD EPYC).", "rev-vdW-DF2 states of a free atom in the DFT code (1 atoms): 270 s on 8 vCPUs (AMD EPYC).", "rev-vdW-DF2 points that settle a minimum, and its search for lower states, in the DFT code (81 atoms): 271 s on 16 vCPUs (Intel Xeon).", "rev-vdW-DF2 points that settle a saddle, and its search for lower states, in the DFT code (81 atoms): 276 s on 16 vCPUs (Intel Xeon).", "PBEsol single point of a clean slab, with the search for lower states, in the DFT code (80 atoms): 31 s on 16 vCPUs (AMD EPYC).", "PBEsol states of a free atom in the DFT code (1 atoms): 42 s on 8 vCPUs (AMD EPYC).", "PBEsol points that settle a minimum, and its search for lower states, in the DFT code (81 atoms): 281 s on 16 vCPUs (Intel Xeon).", "PBEsol points that settle a saddle, and its search for lower states, in the DFT code (81 atoms): 538 s on 16 vCPUs (Intel Xeon).", "HSE06+D3(BJ) single point of a clean slab, with the search for lower states, in the DFT code (80 atoms): 23 s on one H200.", "HSE06+D3(BJ) states of a free atom in the DFT code (1 atoms): 283 s on 8 vCPUs (Intel Xeon).", "HSE06+D3(BJ) single point of a clean slab, for its band edges, in the DFT code (80 atoms): 9 s on one H200.", "HSE06+D3(BJ) single points, with the search for lower states, in the DFT code (81 atoms): 71 s on one H100."]}